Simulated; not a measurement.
{"formula": "ZnS", "space_group": "P3m1", "property": "relaxed structure and formation energy", "method": {"name": "r²SCAN", "program": "dft", "known_error": "On compounds other than oxides and halides in our tests, it missed measured formation enthalpies by 0.06 eV per atom and volumes by 1.6% on average. Its competing phases and elements may have used any of our builds. Put on one zero, their energies agreed within 0.13 meV per atom in nine of ten, but about one magnetic run in fifty ended in another state."}, "notes": ["A learned potential took the relaxation's first steps, and DFT finished it. No distortion of lower symmetry was looked for, except any that an order of spins or orbitals brings, so the crystal may be unstable against one.", "The hull is built from a list of measured and predicted phases of these elements, in the same method. Most of those were relaxed by a learned potential and then loosely by DFT, which in a few left the potential's cell as it was.", "A label such as Zn1 counts that element's sites, in the structure's order.", "The formation energy is relative to hcp Zn and orthorhombic S₈.", "The gap in r²SCAN is typically 20 to 30% too narrow, by our tests."], "structure": {"cell": {"a": 3.811, "c": 49.799}, "sites": [["Zn", "1a", 0, 0, 0], ["Zn", "1a", 0, 0, 0.1251], ["Zn", "1a", 0, 0, 0.2503], ["Zn", "1a", 0, 0, 0.4377], ["Zn", "1a", 0, 0, 0.6252], ["Zn", "1a", 0, 0, 0.8126], ["Zn", "1b", "1/3", "2/3", 0.0626], ["Zn", "1b", "1/3", "2/3", 0.3127], ["Zn", "1b", "1/3", "2/3", 0.5002], ["Zn", "1b", "1/3", "2/3", 0.6876], ["Zn", "1b", "1/3", "2/3", 0.8751], ["Zn", "1c", "2/3", "1/3", 0.1877], ["Zn", "1c", "2/3", "1/3", 0.3752], ["Zn", "1c", "2/3", "1/3", 0.5627], ["Zn", "1c", "2/3", "1/3", 0.7501], ["Zn", "1c", "2/3", "1/3", 0.9375], ["S", "1a", 0, 0, 0.0469], ["S", "1a", 0, 0, 0.172], ["S", "1a", 0, 0, 0.2971], ["S", "1a", 0, 0, 0.4846], ["S", "1a", 0, 0, 0.672], ["S", "1a", 0, 0, 0.8594], ["S", "1b", "1/3", "2/3", 0.1095], ["S", "1b", "1/3", "2/3", 0.3596], ["S", "1b", "1/3", "2/3", 0.547], ["S", "1b", "1/3", "2/3", 0.7345], ["S", "1b", "1/3", "2/3", 0.9219], ["S", "1c", "2/3", "1/3", 0.2346], ["S", "1c", "2/3", "1/3", 0.4221], ["S", "1c", "2/3", "1/3", 0.6095], ["S", "1c", "2/3", "1/3", 0.797], ["S", "1c", "2/3", "1/3", 0.9844]], "relaxed_in": "r²SCAN", "before_relaxation": {"source": "a calculated one from the Materials Project", "space_group": "P3m1", "cell": {"a": 3.808, "c": 49.818}, "sites": [["Zn", "1a", 0, 0, 0], ["Zn", "1a", 0, 0, 0.1251], ["Zn", "1a", 0, 0, 0.2501], ["Zn", "1a", 0, 0, 0.4375], ["Zn", "1a", 0, 0, 0.625], ["Zn", "1a", 0, 0, 0.8125], ["Zn", "1b", "1/3", "2/3", 0.0625], ["Zn", "1b", "1/3", "2/3", 0.3125], ["Zn", "1b", "1/3", "2/3", 0.5], ["Zn", "1b", "1/3", "2/3", 0.6875], ["Zn", "1b", "1/3", "2/3", 0.875], ["Zn", "1c", "2/3", "1/3", 0.1875], ["Zn", "1c", "2/3", "1/3", 0.375], ["Zn", "1c", "2/3", "1/3", 0.5625], ["Zn", "1c", "2/3", "1/3", 0.75], ["Zn", "1c", "2/3", "1/3", 0.9375], ["S", "1a", 0, 0, 0.0468], ["S", "1a", 0, 0, 0.1718], ["S", "1a", 0, 0, 0.2969], ["S", "1a", 0, 0, 0.4844], ["S", "1a", 0, 0, 0.6719], ["S", "1a", 0, 0, 0.8594], ["S", "1b", "1/3", "2/3", 0.1094], ["S", "1b", "1/3", "2/3", 0.3594], ["S", "1b", "1/3", "2/3", 0.5469], ["S", "1b", "1/3", "2/3", 0.7344], ["S", "1b", "1/3", "2/3", 0.9219], ["S", "1c", "2/3", "1/3", 0.2344], ["S", "1c", "2/3", "1/3", 0.4219], ["S", "1c", "2/3", "1/3", 0.6094], ["S", "1c", "2/3", "1/3", 0.7969], ["S", "1c", "2/3", "1/3", 0.9844]]}}, "values": {"formation_energy_eV_per_atom": -0.981, "energy_above_hull_meV_per_atom": 0, "cohesive_energy_eV_per_atom": 3.19, "band_gap_eV": 2.71, "gap_is_direct": true, "least_direct_gap_eV": 2.71, "density_g_per_cm3": 4.13, "volume_Å3_per_atom": 19.57, "magnetic_order": "none", "dimensions_of_bonding": 3, "is_polar": true, "nearest_neighbours_Å": {"Zn–S": 2.33}, "neighbours": {"Zn1, Zn2, Zn3, Zn4, Zn5, Zn6, Zn7, Zn8, Zn9, Zn10, Zn11, Zn12, Zn13, Zn14, Zn15 and Zn16": "4 S at 2.33 to 2.34 Å [ZnS₄ tetrahedron]", "S1, S2, S3, S4, S5, S6, S7, S8, S9, S10, S11, S12, S13, S14, S15 and S16": "4 Zn at 2.33 to 2.34 Å"}, "shortest_distances_of_other_pairs_Å": {"Zn–Zn": 3.81}, "lowest_mixture_of_other_formulas": [{"formula": "ZnS2", "space_group": "Pa-3", "share_of_atoms": 0.75, "formation_energy_eV_per_atom": -0.51, "structure_is_from": "the Materials Project"}, {"formula": "Zn", "share_of_atoms": 0.25}], "energy_above_that_mixture_meV_per_atom": -599}, "measured": ["Measured on ZnS (phase not stated): band gap 3.6 eV (bulk).", "Measured on ZnS (zincblende, F-43m): band gap 3.54 eV (300 K, direct).", "Measured on ZnS (β, F-43m): band gap 3.54 eV (300 K).", "Measured on ZnS (zincblende, F-43m): band gap 3.8 eV (direct).", "Measured on ZnS (phase not stated): band gap 3.6 eV (300 K).", "Measured on ZnS (sphalerite, F-43m): band gap 3.6 eV.", "Measured on ZnS (zincblende, F-43m): cohesive energy 3.11 eV per atom.", "Measured on ZnS (phase not stated): cohesive energy 3.16 eV per atom.", "Measured on ZnS (phase not stated): cohesive energy 145 kcal/mol (thermochemical cycle).", "Measured on ZnS (hexagonal, P63mc): density 3980 kg/m³, or 3.98 g/cm³ (298 K).", "Measured on ZnS (wurtzite, P63mc): density 4.1 g/cm³ (300 K).", "Measured on ZnS (phase not stated): density 4100 kg/m³ (Ag-activated scintillator).", "Measured on ZnS (phase not stated): formation enthalpy -49.17 kcal/mol (298 K).", "Measured on ZnS (F-43m): formation enthalpy -1.07 eV/atom (298 K, thermochemical tables).", "Measured on ZnS (F-43m): formation enthalpy -205.98 kJ/mol (298 K, more stable of two crystalline forms).", "Measured on ZnS (16-layer polytype, P63mc): volume 19.78 Å³/atom (diffraction).", "Measured on ZnS (P63mc): volume 19.81 Å³/atom (diffraction).", "Measured on ZnS (8-layer polytype, P63mc): volume 19.71 Å³/atom (diffraction)."], "notes_on_the_results": {"notes": ["Through its 4 S, each Zn shares corners with 12 Zn (Zn–S–Zn 109 to 110°).", "Another structure of this formula, a measured one (COD 9000107) in space group F-43m, is level with the crystal, and has nearly the same volume.", "No moments survive from a start with parallel spins.", "The band gap is direct, at Γ."]}, "run_times": {"relaxation_and_ground_state": ["The learned potential PET-MAD, first guess at the structure, which DFT may not use (32 atoms): 10 s on 4 vCPUs (Intel Xeon).", "r²SCAN single point, 2 runs (32 atoms): 18 s (100 k-points) and 24 s (36 k-points, spin-polarised) on 16 vCPUs (AMD EPYC).", "r²SCAN relaxation (32 atoms, 36 k-points, 4 steps): 23 s on 16 vCPUs (AMD EPYC).", "r²SCAN single point with band energies, 2 runs (32 atoms, 36 k-points): 18 s (bands at 8 k-points) and 38 s (bands at 28 k-points) on 16 vCPUs (AMD EPYC).", "Together these used 33 vCPU-minutes."]}}